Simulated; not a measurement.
{"formula": "Zr6CuAs2", "space_group": "P-62m", "property": "surface energy and work function", "of": {"face": "(1 1 -2 0)", "terminations": ["Zr, with 2 Zr at 0.33 Å beneath it as cut", "2 Zr, with CuAs2 at 0.93 Å beneath it as cut"]}, "method": {"name": "r²SCAN on a slab", "program": "dft", "known_error": "In our r²SCAN tests, work functions were 0.2 eV too low on average and up to 0.7 (37 faces of 16 crystals), and five elements' mean surface energies within 21% of measurement; compounds' are untested."}, "notes": ["The surface stress is rough: in our test on one face of a metal, it went from 0.8 to 1.9 N/m with the mesh and the thickness.", "The cut breaks 20.9 Zr–Zr (3.12 to 3.26 Å), 16.7 Zr–As (2.84 to 2.91 Å) and 2.1 Zr–Cu (3.07 Å) bonds per nm², for the two new faces together.", "The slab's two sides differ, so its energy and stress are their means, and any pair of numbers is in the order of the terminations.", "The slab is bare and stoichiometric. A learned potential (PET-OMat) chose its cut and starting positions, from which r²SCAN relaxed it, with its middle held. A reconstruction may have been missed, and no other thickness was tried."], "values": {"mean_surface_energy_J_per_m2": 1.75, "work_function_eV": [3.76, 3.16], "mean_tensile_surface_stress_averaged_over_directions_N_per_m": 2.0, "outer_atoms_move_out_from_slab_middle_A": [{"Zr": 0.11}, {"Zr": -0.08}]}, "structure": {"cell": {"a": 7.449, "c": 3.703}, "sites": [["Zr", "3f", 0.4124, 0, 0], ["Zr", "3g", 0.7497, 0, 0.5], ["Cu", "1a", 0, 0, 0], ["As", "2d", "1/3", "2/3", 0.5]], "relaxed_in": "r²SCAN", "starting_structure": "a calculated one from the Alexandria database", "slab": {"atoms": 27, "thickness_A": 11.2, "surface_cell": {"a": 3.7, "b": 12.9, "gamma": 90.0}}}, "ground_state": {"method": "r²SCAN", "program": "dft", "energy_above_hull_meV_per_atom": 21, "magnetic_order": "none"}, "run_times": {"this_property": ["The learned potential PET-OMat, first guess at the structure, which DFT may not use (9 atoms): 8 s on 4 vCPUs (AMD EPYC).", "The learned potential PET-OMat, screening and relaxations of candidate slabs, 3 runs (at most 112 atoms): from 27 s (1 face) to 2.9 min (9 faces) on 16 vCPUs (AMD EPYC), summing to 4.0 min.", "r²SCAN relaxation in a fixed cell, 3 runs (cell with vacuum): from 36 s (27 atoms, 25 k-points, 7 steps) to 81 s (27 atoms, 30 k-points, 5 steps) on 16 vCPUs (Intel Xeon), summing to 2.9 min.", "r²SCAN single point, 3 runs (cell with vacuum): from 25 s (27 atoms, 64 k-points) to 1.8 min (27 atoms, 75 k-points) on 16 vCPUs, summing to 2.7 min.", "r²SCAN single point, 3 runs (9 atoms): from 50 s (1,152 k-points) to 2.1 min (1,350 k-points) on 4 vCPUs (AMD EPYC), summing to 4.9 min.", "Together these used 2.9 vCPU-hours.", "These runs were for 3 cuts of its faces together."]}}